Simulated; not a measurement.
{"defect": "Sn in place of In", "passivant": "F", "place": "3.0 Å into the amorphous In₂O₃ from interface 1, amorphous In₂O₃ under amorphous HfO₂", "stack": "amorphous HfO₂ on amorphous In₂O₃", "series": ["F beside Sn on the In site of amorphous In₂O₃ in a stack of amorphous HfO₂ on amorphous In₂O₃, by its depth at interface 1, amorphous In₂O₃ under amorphous HfO₂"], "model": "The clean cell has 250 atoms and is 11.0 × 11.0 Å in the plane. It repeats 14 Å of amorphous In₂O₃ and 12 Å of amorphous HfO₂, with no vacuum. The periodic stack has 14 Å of amorphous In₂O₃ and 12 Å of amorphous HfO₂, with two abrupt interfaces and no hydrogen. Both glasses were melted and quenched together, with walls to keep their cations from mixing, on the learned potential NEP89, and then annealed on the learned potential PET-MAD, while a restraint kept the layers from polarising along the normal. This one was chosen from 8 that r²SCAN relaxed, by their energies, gaps, built-in fields and odd coordinations. r²SCAN aged it by keeping whichever of 420 local disturbances lowered it without ordering the glass further, and relaxed its atoms and its period at a fixed area. It is one model of many possible local structures.", "method": "Plane-wave PAW DFT in our DFT code, with waves that fade out about a cutoff of 510 eV and end at 561, the one k-point (¼, ¼, ¼) and 0.01 eV of Gaussian smearing. The meta-GGA r²SCAN and the screened hybrid HSE06 each relaxed all the atoms, at a fixed lattice. The learned potential PET-MAD, which knows no charge, relaxed 46 starts of the bare defect and 88 with the passivant, and proposed their forms. Rough neutral single points, and then the relaxed states' orbitals, suggested which charges could be stable with the Fermi level between about -0.3 and 2.3 eV on HSE06's scale below. No charge past ±4 was tried, nor past ±2 in a cell that differs from the clean one only by an O atom or an added H. r²SCAN relaxed the likeliest forms, and any that were built by rule, with the charge +3, +2, +1 or 0 when bare and +2, +1 or 0 with the passivant. In each charge that the bare defect or the passivated one held, it also relaxed any new form among the lowest two that another learned potential found from those forms and 32 or more distortions. For the bare and the passivated defect that search had two rounds, whose starts and forms are counted together, repeats included. The second had more and other distortions, and handed up to twice as many forms to r²SCAN. In the end, in the model of the images, one Gaussian and its dipole were replaced, unless that gave a lower energy, by three Gaussian charges of either sign, at the defect's centre and 4 Å above and below it, which add up to its own and are fitted to the far atoms' potential. The forms were then ranked again. HSE06 relaxed the lowest of them, and further starts. Each charge's lowest state was then solved again with a free spin and a search for lower electronic states. A charge counts only if it stays at the defect, and its periodic images are removed by this study's own solution of Komsa and Pasquarello's model for layered dielectrics. The single points are only of the charges that HSE06 holds. So small a cell can't show a shallow level. A layer's band edges are calculated apart, in the same functional on a k-mesh, and lined up by the potential at its inner atoms. They are the bulk material's, and lack a thin layer's confinement, though a monolayer's are those of the lone sheet. A crystal's have r²SCAN's shift from spin–orbit coupling, which nothing else has, and a glass's lie in the tails of its bands. No energy has vibrations or temperature.", "known_errors": "Against 10 measured activation energies of H₂'s reaction with dangling bonds and of the H's loss, with zero-point terms, HSE06 was 0.35 eV off on average (16% of their size). That missed our marks, but beat predicting no change between like cases. The others' mean misses were: HISS 0.36 eV (17%), r²SCAN 0.39 eV (18%). At the Si and Ge of a channel, its barriers counted from H₂ in the gas were on average 0.33 eV too low (21%), and its energies to free an H atom 0.48 eV too high (18%). Some of the measured barriers count from H₂ dissolved in the oxide, which could move that first error by 0.1 eV (6%) either way. Those are all in Si, SiGe, SiC or SiO₂, and no other material's, passivant's or step's energy was checked. r²SCAN's anharmonic X–H stretches were on average 2.6% from 12 measured ones, some of them on free surfaces. That failed our check, as it did no better between like cases than predicting no change. Against 10 measured levels of dangling bonds at Si and SiC under SiO₂, HSE06 was 0.58 eV off on average (28% of the gap). That failed our check, as it did no better between like cases than predicting no change. On Si its +1/0 levels were on average 0.31 eV too low (28%), and its 0/−1 levels 0.13 eV too high (12%). On SiC those of a C adatom over a second-layer C, which may not be the measured centre, were 2.01 eV too high (62%). Against 46 measured levels of main-group defects in bulk crystals, placed in the middle of such stacks' channels, HSE06 gave a value for 43, and was 0.13 eV off on average (7% of the gap). That missed our marks, but beat predicting no change between like cases. Against 24 measured levels of transition metals placed likewise, HSE06 was 0.18 eV off on average (13% of the gap). That passed our check. Against 9 measured levels in insulators, which are less surely assigned, HSE06 gave a value for 7, and was 0.54 eV off on average (8% of the insulator's calculated gap), mostly too low. That missed our marks, but beat predicting no change between like cases. Against 36 measured valence offsets at insulators, HSE06 was 0.73 eV off on average (36% of their size), mostly too low. That missed our marks, but beat predicting no change between like cases. HSE06's isotropic hyperfine couplings were a median of 22% from 9 measured ones. That missed our marks, but beat predicting no change between like cases. A 4×4 k-mesh moved r²SCAN's formation energies of seven defects by up to 0.03 eV (about 1%) in a stack on Si that is 12 Å wide, and a Si vacancy's by 0.18 eV (about 5%) in one of 11 Å. The search for forms had one round unless the method says two, and it can miss a lower one, above all in a glass. After one round, a harder search put some charge over 0.1 eV lower in r²SCAN in 18 of 70 random defects, by 0.55 eV on average (19% of those formation energies) and up to 1.3. After two, a third round did so in 8 of 50 others, by 0.47 eV on average (23% of those formation energies) and up to 1.0. A state with fewer than two unpaired electrons had our DFT code's light search for lower electronic states, and its standard one lowered none of 180 such states. In 139 defects, VASP's r²SCAN levels on the same structures differed by 0.02 eV on average (0.8% of the first layer's HSE06 gap). In 73 cases drawn at random, a wider search from another seed found a passivated form over 0.1 eV lower in r²SCAN for 21, by up to 3.44 eV (74% of its binding energy). In 69 cases, VASP's r²SCAN binding energy on the same structures differed by 0.03 eV on average (0.5%).", "notes": ["No binding energy is given at the valence edge in r²SCAN. There the bare cell alone has put two holes into a further bond between the stack's own O atoms, as the oxides of Hf and In can by themselves, so that gain would pass for the passivant's doing. The two cells' effects on the gap may differ for the same reason.", "The lone interstitial: In HSE06's charge −1 it brings the new bonds In3–F251, In5–F251, In12–F251, In28–O125 and In51–O61. Charge +1 is lower in part of the gap, with holes in a new bond between two of the stack's anions beside the F. At the valence edge only the ion is used, since such a glass can trap holes in that way by itself.", "Bare: In HSE06 these atoms have left their sites in the clean stack, by up to 1.9 Å: in charge +3 and +2, In5. The energies and levels of such a charge include that rearrangement.", "Bare: In charge +3 the atoms ended in different forms in HSE06 and r²SCAN, so part of their difference is one of structure.", "Bare: In HSE06's charge +3 and +2 the stack has rebonded well beyond the defect, and an atom over 5 Å away has moved by over 1 Å. Its energy and levels include that rearrangement.", "Bare: In HSE06's charge +3 the stack's own anions have bonded to each other (O61–O128), which takes two holes. A level that makes such a bond may be the stack's own, and the search reaches it beside only some defects.", "Bare: A level within about 1 eV of an edge of amorphous In₂O₃ may be that of a carrier which the glass traps by itself, beside the defect.", "With the passivant: In HSE06's charge +2 the stack's own anions have bonded to each other (O61–O202), which takes two holes. A level that makes such a bond may be the stack's own, and the search reaches it beside only some defects.", "With the passivant: A level within about 1 eV of an edge of amorphous In₂O₃ may be that of a carrier which the glass traps by itself, beside the defect.", "The interstitial F that some binding energies count from isn't at the named place in every charge. In HSE06 its charge −1 lies 3.2 Å into the amorphous In₂O₃."], "conventions": "Edges, levels and orbitals count from each functional's own valence edge of amorphous In₂O₃, where that layer comes nearest to the bare defect, though a lone interstitial inside that layer counts from the edge at its own place. A built-in field makes that edge vary with depth, which moves any energy that changes the charge. A binding energy is what it takes to remove the passivant, and a reaction energy is negative where passivation gives energy off. An energy at an edge or at mid-gap has the Fermi level there in amorphous In₂O₃, and each defect in its lowest held charge. Atoms keep their numbers in the clean stack, added ones follow those, and z runs across the layers. Each near atom is at its periodic image nearest the defect, so a bond may cross the cell's edge. An IAO charge is an atom's charge in our DFT code's intrinsic atomic orbitals.", "band_edges_eV": {"HSE06": {"amorphous In₂O₃": {"valence": 0.0, "conduction": 2.04}, "amorphous HfO₂": {"valence": -0.25, "conduction": 5.3}}, "HISS": {"amorphous In₂O₃": {"valence": 0.0, "conduction": 2.96}, "amorphous HfO₂": {"valence": -0.27, "conduction": 6.08}}, "TASK": {"amorphous In₂O₃": {"valence": 0.0, "conduction": 2.02}, "amorphous HfO₂": {"valence": -0.25, "conduction": 5.07}}, "r²SCAN": {"amorphous In₂O₃": {"valence": 0.0, "conduction": 1.12}, "amorphous HfO₂": {"valence": -0.24, "conduction": 4.2}}}, "binding_energy_eV": {"against a free F atom": {"with both in charge +2": {"HSE06": 3.2, "HISS": 3.57}, "with both in charge +1": {"HSE06": 2.17, "HISS": 2.2, "r²SCAN": 2.6}, "at the valence edge": {"HSE06": 1.4, "HISS": 1.22}, "at mid-gap": {"HSE06": 2.42, "HISS": 2.66, "r²SCAN": 3.04}, "at the conduction edge": {"HSE06": 3.35, "HISS": 3.81, "r²SCAN": 3.61}}, "against interstitial F, as found at one place 5.8 Å into the amorphous In₂O₃": {"at the valence edge, with that as the fluoride ion": {"HSE06": 0.21}, "at mid-gap, with that as the fluoride ion": {"HSE06": 0.21, "r²SCAN": 0.17}, "at the conduction edge, with that as the fluoride ion": {"HSE06": 0.13, "r²SCAN": 0.17}, "at mid-gap, with that in its lowest charge, which in HSE06 is +1": {"HSE06": -0.4, "r²SCAN": 0.17}}}, "reaction_energy_at_mid-gap_eV": {"exchanging atoms with F₂ molecules": {"HSE06": -1.64, "HISS": -2.02, "r²SCAN": -2.19}, "from HF, giving off 1/2 H₂": {"HSE06": 1.26, "HISS": 1.02, "r²SCAN": 0.63}}, "effect on the gap of amorphous In₂O₃": {"bare, it has a deep level in the gap; with the passivant, it has a deep level in the gap": ["HSE06", "HISS", "TASK", "r²SCAN"]}, "lowest_held_charges_as_the_Fermi_level_rises_through_that_gap": {"bare": {"HSE06": ["+3", "+1"], "HISS": ["+3", "+1"], "TASK": ["+3", "+1"], "r²SCAN": ["+3", "+1"]}, "passivated": {"HSE06": ["+2", "0"], "HISS": ["+2", "0"], "TASK": ["+1", "0"]}}, "charge_transition_levels_eV": {"bare": {"+3/+2, which are never the lowest together in HSE06": {"HSE06": 1.79, "HISS": 2.35, "TASK": 0.79, "r²SCAN": 0.73}, "+3/+1": {"HSE06": 1.04, "HISS": 1.46, "TASK": 0.41}}, "passivated": {"+2/+1, which are never the lowest together in HSE06": {"HSE06": 1.31, "HISS": 1.95, "TASK": 0.0}, "+2/0": {"HSE06": 1.08, "HISS": 1.65, "TASK": 0.01}, "+1/0, which are never the lowest together in HSE06": {"HSE06": 0.85, "HISS": 1.35, "TASK": 0.02, "r²SCAN": 0.12}}}, "agreement_of_the_functionals": {"spread_of_the_binding_energy_at_mid-gap": "0.62 eV, or 26% of HSE06's binding energy", "all_give_the_reaction_with_the_elements_one_sign": true}, "bare_at_mid-gap_in_HSE06": [{"charge": "+3", "net_spin_moment_mu_B": 0, "atoms": [{"atom": "Sn251", "bonds_angstrom": {"O111": 2.016, "O220": 2.022, "O107": 2.026, "O130": 2.03, "O61": 2.043}, "iao_charge": 1.75}, {"atom": "In5", "bonds_angstrom": {"O202": 2.052, "O173": 2.065, "O239": 2.174, "O104": 2.217, "O89": 2.225}, "iao_charge": 1.24, "iao_charge_in_the_clean_stack": 1.2}, {"atom": "O61", "bonds_angstrom": {"O128": 1.442, "Sn251": 2.043}, "bond_angles_degrees": [117.1], "iao_charge": -0.47, "iao_charge_in_the_clean_stack": -0.83}, {"atom": "O128", "bonds_angstrom": {"O61": 1.442, "In51": 2.193, "In30": 2.301}, "bond_angles_degrees": [106.4, 110.7, 137.9], "iao_charge": -0.42, "iao_charge_in_the_clean_stack": -0.82}, {"atom": "In7", "bonds_angstrom": {"O115": 2.11, "O85": 2.111, "O84": 2.146, "O88": 2.196, "O121": 2.217}, "iao_charge": 1.27, "iao_charge_in_the_clean_stack": 1.23}, {"atom": "In9", "bonds_angstrom": {"O213": 2.09, "O63": 2.12, "O211": 2.155, "O53": 2.158, "O94": 2.32}, "iao_charge": 1.23, "iao_charge_in_the_clean_stack": 1.22}, {"atom": "O71", "bonds_angstrom": {"In45": 2.04, "In52": 2.114, "In37": 2.168}, "bond_angles_degrees": [102.1, 107.0, 114.6], "iao_charge": -0.8, "iao_charge_in_the_clean_stack": -0.81}, {"atom": "In11", "bonds_angstrom": {"O239": 2.051, "O233": 2.069, "O121": 2.082, "O223": 2.083}, "bond_angles_degrees": [95.0, 95.8, 102.5, 103.7, 110.3, 141.2], "iao_charge": 1.22, "iao_charge_in_the_clean_stack": 1.2}], "new_bonds_angstrom": {"In5–O89": 2.22, "In5–O104": 2.22, "In13–O174": 2.16, "In16–O184": 2.24, "In23–O78": 2.31, "In30–O233": 2.31, "In44–O111": 2.27, "In44–O117": 2.37, "O61–O128": 1.44, "O61–Sn251": 2.04, "O107–Sn251": 2.03, "O111–Sn251": 2.02, "O130–Sn251": 2.03, "Hf138–O227": 2.39, "O220–Sn251": 2.02}, "broken_bonds_angstrom": {"In5–O61": 3.64, "In5–O128": 3.72, "In7–O61": 3.66, "In9–O71": 2.67, "In11–O128": 2.62, "In13–O90": 2.83, "In15–O111": 2.89, "In19–O213": 2.73, "In23–O111": 2.89, "In24–O61": 2.8, "In24–O174": 2.96, "In36–O209": 2.7, "In37–O83": 2.74, "In39–O117": 2.75, "In42–O81": 2.84, "In44–O112": 2.77, "In45–O233": 3.18, "O129–Hf131": 3.09, "Hf138–O184": 3.01, "Hf169–O183": 3.0}, "largest_move_of_a_host_atom_angstrom": {"within 5 Å": 1.29, "beyond": 1.82}, "included_correction_for_periodic_images_eV": 0.57}], "passivated_in_HSE06": [{"charge": "+2", "net_spin_moment_mu_B": 0, "atoms": [{"atom": "Sn251", "bonds_angstrom": {"O111": 1.943, "O107": 1.978, "O220": 2.014, "O130": 2.062, "F252": 2.07}, "iao_charge": 1.81}, {"atom": "F252", "bonds_angstrom": {"Sn251": 2.07, "In3": 2.398}, "bond_angles_degrees": [96.4], "iao_charge": -0.54}, {"atom": "In2", "bonds_angstrom": {"O223": 2.106, "O54": 2.108, "O67": 2.131, "O73": 2.268, "O122": 2.294, "O216": 2.298}, "iao_charge": 1.26, "iao_charge_in_the_clean_stack": 1.25}, {"atom": "O79", "bonds_angstrom": {"In8": 2.078, "In48": 2.104, "In4": 2.158}, "bond_angles_degrees": [101.7, 104.4, 125.9], "iao_charge": -0.81, "iao_charge_in_the_clean_stack": -0.79}, {"atom": "In8", "bonds_angstrom": {"O57": 2.063, "O79": 2.078, "O112": 2.162, "O115": 2.324, "O64": 2.339}, "iao_charge": 1.25, "iao_charge_in_the_clean_stack": 1.21}, {"atom": "O96", "bonds_angstrom": {"In44": 2.017, "In23": 2.121, "In15": 2.206}, "bond_angles_degrees": [95.3, 113.1, 123.5], "iao_charge": -0.82, "iao_charge_in_the_clean_stack": -0.81}, {"atom": "O239", "bonds_angstrom": {"In11": 2.075, "In5": 2.085, "In44": 2.124}, "bond_angles_degrees": [94.8, 103.4, 123.1], "iao_charge": -0.82, "iao_charge_in_the_clean_stack": -0.82}, {"atom": "In17", "bonds_angstrom": {"O91": 2.062, "O203": 2.141, "O120": 2.215, "O225": 2.225, "O102": 2.227, "O57": 2.389}, "iao_charge": 1.22, "iao_charge_in_the_clean_stack": 1.19}], "new_bonds_angstrom": {"In2–O216": 2.3, "In3–F252": 2.4, "In8–O64": 2.34, "In17–O57": 2.39, "In38–O126": 2.22, "In38–O225": 2.41, "O61–O202": 1.49, "O107–Sn251": 1.98, "O111–Sn251": 1.94, "O130–Sn251": 2.06, "Hf138–O227": 2.51, "O220–Sn251": 2.01, "Sn251–F252": 2.07}, "broken_bonds_angstrom": {"In2–O79": 3.15, "In8–O96": 2.88, "In8–O239": 2.84, "In17–O126": 2.77, "In23–O111": 3.03, "In46–O225": 3.43, "O129–Hf131": 3.02, "Hf169–O183": 3.0}, "largest_move_of_a_host_atom_angstrom": {"within 5 Å": 1.12, "beyond": 0.75}, "included_correction_for_periodic_images_eV": 0.21, "near_atoms_angstrom": {"Sn251": [0.41, -0.92, 0.02], "F252": [-0.81, 0.72, -0.23], "O107": [1.0, -0.29, 1.8], "O111": [1.19, -0.66, -1.74], "O220": [-1.42, -1.76, 0.1], "In3": [-2.79, -0.27, 0.68], "O237": [-1.69, 0.06, 2.4], "O61": [2.0, 2.18, -0.18], "O130": [0.9, -2.88, 0.45], "O128": [-0.1, 2.43, -2.14], "O87": [3.16, -1.5, 0.03], "In24": [2.45, 1.13, 2.24], "In30": [-2.12, 2.41, -1.45], "In5": [0.44, 3.67, -0.3], "O173": [-1.43, 3.42, 0.31], "O217": [-3.53, 1.09, -0.71], "In21": [-1.08, -3.7, 0.87], "In15": [3.32, -1.53, -2.06], "In29": [2.86, -2.89, 1.53], "In44": [1.27, -4.24, -1.14], "O120": [-4.24, -1.81, 0.29], "O96": [2.18, -3.32, -2.68], "In23": [1.14, -2.36, -4.25], "In11": [1.26, 3.73, -3.25], "O239": [1.78, 4.73, -1.5], "O112": [3.05, -4.54, 0.14], "O225": [-2.89, -4.7, 0.89], "O102": [4.74, -2.13, 2.21], "O203": [-3.99, -2.62, 3.53], "In17": [-4.59, -3.51, 1.67], "O115": [4.64, 4.07, -0.43], "O64": [4.92, -2.92, -2.57], "O57": [-5.06, -4.34, -0.51], "In8": [4.29, -4.95, -1.59], "In4": [-4.46, 3.75, -3.56], "O223": [1.85, 4.66, -4.97], "O73": [1.44, -3.76, -5.86], "O67": [4.29, -3.29, -5.42], "In48": [-5.13, -4.02, -4.26], "O91": [5.44, -5.3, 1.94], "O79": [5.02, 5.27, -3.37], "In2": [3.27, -5.09, -5.92], "O54": [3.38, 4.16, -7.08], "O216": [3.36, -4.17, -8.02], "O122": [-5.47, -5.37, -6.21]}}, {"charge": "+1", "net_spin_moment_mu_B": 1, "atoms": [{"atom": "Sn251", "bonds_angstrom": {"O111": 1.957, "O107": 2.003, "O220": 2.027, "O130": 2.064, "F252": 2.09}, "iao_charge": 1.8}, {"atom": "F252", "bonds_angstrom": {"Sn251": 2.09}, "iao_charge": -0.54}, {"atom": "O61", "bonds_angstrom": {"In5": 2.111, "In7": 2.147, "In24": 2.495}, "bond_angles_degrees": [99.6, 104.0, 112.7], "iao_charge": -0.6, "iao_charge_in_the_clean_stack": -0.83}, {"atom": "O202", "bonds_angstrom": {"In5": 2.062, "In24": 2.137, "In18": 2.183}, "bond_angles_degrees": [114.2, 118.3, 121.0], "iao_charge": -0.69, "iao_charge_in_the_clean_stack": -0.84}, {"atom": "In2", "bonds_angstrom": {"O54": 2.11, "O223": 2.113, "O67": 2.118, "O122": 2.264, "O73": 2.313, "O216": 2.401}, "iao_charge": 1.26, "iao_charge_in_the_clean_stack": 1.25}, {"atom": "O79", "bonds_angstrom": {"In8": 2.118, "In48": 2.134, "In4": 2.209}, "bond_angles_degrees": [102.6, 106.9, 119.6], "iao_charge": -0.81, "iao_charge_in_the_clean_stack": -0.79}, {"atom": "In23", "bonds_angstrom": {"O109": 2.145, "O127": 2.15, "O117": 2.158, "O73": 2.167, "O96": 2.244}, "iao_charge": 1.25, "iao_charge_in_the_clean_stack": 1.23}, {"atom": "O111", "bonds_angstrom": {"Sn251": 1.957, "In51": 2.097, "In15": 2.409}, "bond_angles_degrees": [104.8, 112.3, 131.0], "iao_charge": -0.83, "iao_charge_in_the_clean_stack": -0.82}], "new_bonds_angstrom": {"In2–O216": 2.4, "O107–Sn251": 2.0, "O111–Sn251": 1.96, "O130–Sn251": 2.06, "O220–Sn251": 2.03, "Sn251–F252": 2.09}, "broken_bonds_angstrom": {"In2–O79": 2.81, "In23–O111": 2.86, "In46–O225": 2.89}, "largest_move_of_a_host_atom_angstrom": {"within 5 Å": 0.47, "beyond": 0.34}, "hirshfeld_spins": {"O61": 0.58, "O202": 0.38}, "hyperfine_couplings_MHz": [{"atom": "O61", "isotope": "O-17", "isotropic": -36.7, "principal_values": [-234.1, 60.7, 63.3]}, {"atom": "O202", "isotope": "O-17", "isotropic": -35.4, "principal_values": [-169.3, 30.8, 32.3]}, {"atom": "Sn251", "isotope": "Sn-119", "isotropic": 55.6, "principal_values": [53.2, 54.0, 59.6]}, {"atom": "In18", "isotope": "In-115", "isotropic": -49.2, "principal_values": [-50.9, -50.4, -46.3]}], "included_correction_for_periodic_images_eV": 0.06}, {"charge": "0", "net_spin_moment_mu_B": 0, "atoms": [{"atom": "Sn251", "bonds_angstrom": {"O111": 1.998, "O107": 2.046, "O130": 2.106, "O220": 2.109, "O61": 2.187, "F252": 2.234}, "iao_charge": 1.77}, {"atom": "F252", "bonds_angstrom": {"Sn251": 2.234, "In5": 2.277, "In3": 2.383}, "bond_angles_degrees": [100.7, 102.9, 152.5], "iao_charge": -0.53}, {"atom": "In5", "bonds_angstrom": {"O202": 2.025, "O173": 2.055, "O61": 2.118, "O128": 2.171, "F252": 2.277}, "iao_charge": 1.23, "iao_charge_in_the_clean_stack": 1.2}, {"atom": "O239", "bonds_angstrom": {"In11": 2.052, "In8": 2.188, "In44": 2.198}, "bond_angles_degrees": [84.5, 118.3, 124.4], "iao_charge": -0.83, "iao_charge_in_the_clean_stack": -0.82}], "new_bonds_angstrom": {"In3–F252": 2.38, "In5–F252": 2.28, "O61–Sn251": 2.19, "O107–Sn251": 2.05, "O111–Sn251": 2.0, "O130–Sn251": 2.11, "O220–Sn251": 2.11, "Sn251–F252": 2.23}, "broken_bonds_angstrom": {"In5–O239": 2.74}, "largest_move_of_a_host_atom_angstrom": {"within 5 Å": 0.3, "beyond": 0.1}, "included_correction_for_periodic_images_eV": 0.0}], "higher_forms_with_the_passivant": {"charge 0": {"r²SCAN": [{"eV_higher": 0.25, "net_spin_moment_mu_B": 0, "new_bonds_angstrom": {"In3–F252": 2.32, "In38–O225": 2.32, "In46–O220": 2.22, "O61–Sn251": 2.08, "O87–Sn251": 2.13, "O107–Sn251": 2.05, "O111–Sn251": 2.0, "O130–Sn251": 2.1, "Hf139–O250": 2.6, "Sn251–F252": 2.05}, "broken_bonds_angstrom": {"In46–O225": 3.13}}]}}, "run_times": ["r²SCAN relaxation in our DFT code, 55 runs (250 to 251 atoms): 114 to 1,490 s each on 16 vCPUs (AMD EPYC, Intel Xeon).", "search of the defect's forms with the learned potential PET-MAD, 6 runs (250 to 251 atoms): 160 to 754 s each on 16 vCPUs (AMD EPYC).", "r²SCAN single point with a search for lower states in our DFT code, 7 runs (250 to 251 atoms): 163 to 282 s each on 32 vCPUs (AMD EPYC, Intel Xeon).", "r²SCAN rough single points on the proposed forms in our DFT code, 11 runs (250 to 251 atoms): 55 to 412 s each on 16 vCPUs (AMD EPYC, Intel Xeon).", "relaxations with a learned potential, and not DFT, 14 runs (250 to 251 atoms): 7 to 19 s each on one shared H100.", "HSE06 relaxation in our DFT code, 8 runs (250 to 251 atoms): 23 to 54 s each on one H200.", "HSE06 single point with a search for lower states in our DFT code, 6 runs (250 to 251 atoms): 55 to 63 s each on one H200.", "r²SCAN relaxation in our DFT code, 6 runs (251 atoms): 16 to 30 s each on one H100.", "r²SCAN single point with a search for lower states in our DFT code, 2 runs (251 atoms): 25 to 32 s each on one H100.", "HSE06 relaxation in our DFT code, 6 runs (251 atoms): 25 to 104 s each on one H100.", "HSE06 single point with a search for lower states in our DFT code, 4 runs (251 atoms): 61 to 70 s each on one H100.", "HISS single point with a search for lower states in our DFT code, 4 runs (250 atoms): 73 to 86 s each on one H200.", "TASK single point with a search for lower states in our DFT code, 7 runs (250 to 251 atoms): 154 to 760 s each on 32 vCPUs (AMD EPYC, Intel Xeon).", "HISS single point with a search for lower states in our DFT code, 3 runs (251 atoms): 1,514 to 1,784 s each on 32 vCPUs (AMD EPYC)."]}